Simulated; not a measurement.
{"formula": "NiSb2Se4", "space_group": "C2/m", "property": "band gap and magnetic moments under pressure", "method": {"name": "r²SCAN+rVV10, from cells of slightly less and more volume with the shape and atoms relaxed, at 0 K", "program": "dft", "known_error": "In our tests of r²SCAN on nine mostly stiff crystals without moments, the gap's dE/d ln V was on average 1.0 eV from the measured one and its dE/dP 7 meV per GPa, though a soft crystal's error per GPa can be many times that, and those tests say nothing of a magnet's slopes."}, "notes": ["Its molecules, chains or layers are only weakly bound to one another, so the modulus, and any slope per GPa, is rough.", "The slopes leave out spin–orbit coupling, which can change them.", "The remaining notes are on the crystal's structure and ground state.", "Without a U, the gap in r²SCAN+rVV10 of a compound with moments on an open d shell can be several times too narrow.", "r²SCAN+rVV10 can choose the wrong magnetic order, or give one to a crystal that really has none."], "structure": {"cell": {"a": 12.533, "b": 3.896, "c": 15.464, "beta": 113.26}, "sites": [["Ni", "2a", 0, 0, 0], ["Ni", "2d", 0, 0.5, 0.5], ["Sb", "4i", 0.1486, 0, 0.3737], ["Sb", "4i", 0.2229, 0, 0.8664], ["Se", "4i", 0.1456, 0, 0.5433], ["Se", "4i", 0.1447, 0, 0.1638], ["Se", "4i", 0.3869, 0, 0.0368], ["Se", "4i", 0.486, 0, 0.3302]], "relaxed_in": "r²SCAN+rVV10", "starting_structure": "a guess, made by putting other elements into another crystal's structure, and relaxing or resizing it with learned potentials"}, "values": {"gap_slope_with_pressure_meV_per_GPa": -197, "gap_slope_with_log_volume_eV": 4.76, "least_direct_gap_slope_with_log_volume_eV": 4.91, "log_moment_slope_with_log_volume": 0.31, "hydrostatic_bulk_modulus_GPa": 24.2}, "ground_state": {"method": "r²SCAN+rVV10", "program": "dft", "energy_above_hull_meV_per_atom": 18, "band_gap_eV": 0.6, "band_gap_with_spin_orbit_eV": 0.59, "magnetic_order": "antiferromagnetic"}, "notes_on_the_results": {"notes": ["With 2% less and more volume (steps of 0.02 in ln V), and the shape and atoms relaxed, in the same magnetic order, the pressure changes by +0.52 and −0.45 GPa, which is a bulk modulus of 24.2 GPa. Each 1% of volume changes a by 0.13%, b by 0.04% and c by 0.75%, and the angles too.", "The r²SCAN+rVV10 gap changes by −95 meV when squeezed and by +96 meV when stretched, so dE/d ln V is 4.76 eV and dE/dP is −197.0 meV per GPa.", "The least direct gap changes by −99 meV when squeezed and by +98 meV when stretched, so its dE/d ln V is 4.91 eV and its dE/dP is −203.3 meV per GPa.", "The integral of the spin density's size, which is 0.28 μB per atom, changes by −0.66% when squeezed and by +0.56% when stretched, so d ln m/d ln V is 0.31."]}, "run_times": {"this_property": ["r²SCAN+rVV10 relaxation in a fixed cell, 7 runs (28 atoms, 60 k-points, spin-polarised): from 47 s (3 steps) to 3.2 min (4 steps) on 16 vCPUs, summing to 12 min.", "r²SCAN+rVV10 single point with band energies, 3 runs (28 atoms, 60 k-points, spin-polarised): from 37 s (bands at 32 k-points) to 72 s (bands at 39 k-points) on 16 vCPUs, summing to 2.9 min.", "Together these used 4.1 vCPU-hours."]}}